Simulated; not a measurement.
{"material": "Ruddlesden–Popper Ca₃Ti₂O₇, as a (001) film at 0% biaxial strain", "wanted": "its permittivity, soft modes and gap, as a capacitor's dielectric", "series": ["Ruddlesden–Popper A₃Ti₂O₇, as a (001) film at 0% biaxial strain: A changes", "Ruddlesden–Popper Caₙ₊₁TiₙO₃ₙ₊₁, as a (001) film at 0% biaxial strain: n changes", "Ruddlesden–Popper Ca₃Ti₂O₇, as a (001) film under biaxial strain: the strain changes", "Ruddlesden–Popper Ca₃M₂O₇, as a (001) film at 0% biaxial strain: M changes"], "method": "Plane-wave PAW DFT in VASP 6.6.1 (a patched build, r10), at 0 K and without spin, in a neutral periodic cell, Ca₆Ti₄O₁₄. It has a cutoff of 600 eV, mostly the GW potentials, a correction for Pulay stress, and 16 k-points, moved a quarter of a step off Γ. The learned potential PET-MAD searched for distortions from 33 shaken starts, and PBEsol relaxed its lowest minimum. Each functional relaxed the atoms and the lattice itself, and went on downhill wherever a vibration at Γ was unstable, alone or with a strain, whose stiffness was taken from the learned potential. So only distortions with this cell's period were tried. The film is a bulk cell with no surfaces, which can stretch and shear out of its plane. Its strain is counted from the stress-free cell's lattice in the same functional, made tetragonal at its own volume, and is positive in tension. Force constants are by central differences: along all 69 directions in PBEsol, and along the soft and polar ones (13 in r²SCAN+rVV10 and 14 in the LDA) in the others, with PBEsol's between the rest. Optical permittivities and Born charges are by perturbation theory, which VASP doesn't have for meta-GGAs. So each permittivity that is labelled r²SCAN+rVV10 has that functional's structure and forces, but PBEsol's optical part and Born charges on that structure. For fields of 1 MV/cm, the atoms are relaxed at fixed strain under the field's forces on their zero-field Born charges, with the symmetry that the field leaves. Gaps are on a finer mesh through Γ. A hybrid's is for the r²SCAN+rVV10 structure, as PBEsol's gap there plus the hybrid's change from it on a coarse mesh. The dielectric-dependent hybrid is PBE0 with its share of exact exchange set to 1 over PBEsol's mean optical permittivity there.", "definitions": "Permittivities are relative and at fixed strain, for one domain with classical ions at 0 K, and have no part from moving walls, hopping defects or carriers. a, b and c are the conventional axes of the ideal Ruddlesden–Popper structure, as this cell deforms them. Where it shears them, values along a, b and c are along the three perpendicular directions that lie nearest to them. A mean is a third of the trace. A numerical range is for every force constant being 0.1 eV/Å² stiffer or softer, and a permittivity is given as over a value where a direction that carries a dipole is too flat to resolve. The permittivity between two fields is the change in electric displacement over the change in field, each applied to the relaxed cell. An axis's soft mode is the lowest transverse vibration that gives at least a tenth of the ions' permittivity along it, or else the one that gives most. Where several give about a tenth, a slight change in the forces can change which that is. Even with no strain, a film's plane can split equal vibrations, and so their share. Vibrations within 5 per cm of each other count as one. A negative frequency is an imaginary one. A polar distortion is one that allows a polarisation which the ions on their ideal sites wouldn't, and may be only a dopant's off-centring. Shifts are from the nearest ideal sites, less the anions' mean shift. Their polarisation has no part from the electrons, and includes that of the atoms that move around a dopant or vacancy, which isn't ferroelectricity. Space groups hold within 0.012 Å, and coordinations are Hoppe's effective ones. A cell's framework is the bonds of the cations on Ti's sites, up to 1.3 times each one's mean length. The cell counts as its phase while it keeps most of the ideal framework's bonds, gains few others, and keeps roughly its shape, so it may be tilted, distorted, or rebuilt around a dopant.", "known_errors": ["Against measurements, where the first method is judged by marks that were set beforehand. In these checks alone, a cell with any polar distortion counts as having a 1/ε of 0, since none of the measured crystals is ferroelectric.", "1/ε of titanates and KTaO₃ at room temperature, in r²SCAN+rVV10, PBEsol and the LDA: 5 values are off by a mean 46%, 61% and 32%, or with signs −43%, −61% and −12% (mark 20%). That misses. Scored again afterwards, with each polar cell's own permittivity: 5 values are off by a mean 36%, 42% and 32%, or with signs −33%, −41% and −12%.", "1/ε of rutile, titanates and BaZrO₃ under 50 K, in r²SCAN+rVV10, PBEsol and the LDA: 6 values are off by a mean 32%, 49% and 31%, or with signs −27%, −49% and −2.7% (mark 20%). That misses.", "1/ε between undoped oxides or their axes, in r²SCAN+rVV10, PBEsol and the LDA: 20 changes are off by 23%, 24% and 26% of their mean size (mark 50%); the sign is right in 20, 20 and 20 of 20 (mark 80%). That passes. Scored again afterwards, with each polar cell's own permittivity: 20 changes are off by 24%, 26% and 26% of their mean size; the sign is right in 20, 19 and 20 of 20.", "Whether a crystal, alloy or strained film is ferroelectric when cold, in r²SCAN+rVV10, PBEsol and the LDA: it's right in 17, 15 and 17 of 19 (mark 80%). That passes.", "Anatase's soft mode under strain, with no measurement on strained rutile, in r²SCAN+rVV10, PBEsol and the LDA: 3 changes are off by 113%, 121% and 62% of their mean size (mark 50%); the sign is right in 3, 3 and 3 of 3 (mark 100%). That misses.", "SrTiO₃'s permittivity between ±1 MV/cm at room temperature, from a fit that is probably extrapolated, and which of two directions in rutile a field lowers more, in r²SCAN+rVV10, PBEsol and the LDA: 1 value is off by 39%, 54% and 17%, or with signs 39%, 54% and 17% (mark 30%); the sign is right in 1, 1 and 1 of 1 (mark 100%). That misses.", "Undoped oxides' soft modes at room temperature, in r²SCAN+rVV10, PBEsol and the LDA: 11 values are off by a mean 17%, 27% and 15%, or with signs −14%, −27% and −9% (mark 15%). That misses.", "Lattice constants from rutile to RuO₂, IrO₂ and SnO₂, in r²SCAN+rVV10, PBEsol and the LDA: 6 changes are off by 10%, 17% and 16% of their mean size (mark 20%); the sign is right in 6, 6 and 6 of 6 (mark 100%). That passes.", "Undoped oxides' lattice constants at room temperature, in r²SCAN+rVV10, PBEsol and the LDA: 12 values are off by a mean 0.2%, 0.3% and 1.2%, or with signs −0.2%, −0.3% and −1.2% (mark 0.5%). That passes.", "Undoped oxides' optical permittivity, which for the first method is PBEsol's on its structure, in r²SCAN+rVV10, PBEsol and the LDA: 7 values are off by a mean 15%, 16% and 15%, or with signs 15%, 16% and 15% (mark 10%). That misses.", "Undoped oxides' gaps, mostly optical ones, in HSE06, the dielectric-dependent hybrid, r²SCAN+rVV10, PBEsol and the LDA: 18 values are off by a mean 8%, 6%, 29%, 42% and 40%, or with signs −2.6%, 3.0%, −29%, −42% and −40% (mark 10%); 11 changes are off by 38%, 20%, 38%, 48% and 43% of their mean size (mark 50%); the sign is right in 10, 11, 10, 9 and 10 of 11 (mark 80%). That passes.", "A ferroelectric cell's permittivity is that of one frozen domain. So a dopant or strain that makes it more polar can lower it here, and yet raise it at room temperature, by bringing the Curie point nearer. No such permittivity has a check against measurements.", "A finer k-mesh moved a soft mode's force constant by up to 0.1 eV/Å² in rutile, anatase and SrTiO₃, which is about 3% of a permittivity of 100, and 30% of one of 1,000. Equivalent axes can differ by as much. Four cases were repeated whole on finer meshes, which moved their gaps by under 1%.", "In the first 63 repeats in Quantum ESPRESSO, with other potentials, PBEsol's 1/ε differed by a median 3%. Soft crystals differed more: KTaO₃'s permittivity was about 330 here and 2,500 there, and BaO's 109 and 75.", "The learned potential slightly favours polar forms. Of the first 135 cells that were searched again from another seed, two ended lower, by 1 and 4 meV per formula unit. "], "doubts": ["Some of these results are doubtful; see the notes after them."], "static_permittivity_normal_to_the_film": {"r²SCAN+rVV10": 25.9, "PBEsol": 26.8, "LDA": 24.7}, "static_permittivity_along_a_b_c": {"r²SCAN+rVV10": [98.8, 98.8, 25.9], "PBEsol": [98.7, 98.7, 26.8], "LDA": [79.6, 79.6, 24.7]}, "mean_static_permittivity": {"r²SCAN+rVV10": 74.5, "PBEsol": 74.7, "LDA": 61.3}, "principal_static_permittivities": {"r²SCAN+rVV10": [25.9, 96.7, 101], "PBEsol": [26.8, 89.3, 108], "LDA": [24.7, 75.5, 83.7]}, "optical_permittivity_along_a_b_c": {"PBEsol on the r²SCAN+rVV10 structure": [5.52, 5.52, 5.25], "PBEsol": [5.48, 5.48, 5.23], "LDA": [5.55, 5.55, 5.27]}, "normal to the film": {"static_permittivity's_numerical_range": {"r²SCAN+rVV10": [25.7, 26.2], "PBEsol": [26.5, 27.1], "LDA": [24.5, 25.0]}, "permittivity_between_fields_of_±1_MV_per_cm": {"r²SCAN+rVV10": 25.9, "PBEsol": 26.8, "LDA": 24.8}, "polarisation_gained_in_each_field_uC_per_cm2": {"r²SCAN+rVV10": [2.21, 2.21], "PBEsol": [2.28, 2.28], "LDA": [2.11, 2.11]}, "energy_stored_in_each_field_J_per_cm3": {"r²SCAN+rVV10": [1.11, 1.11], "PBEsol": [1.14, 1.14], "LDA": [1.05, 1.05]}}, "soft_mode_along_a_b_c_per_cm": {"r²SCAN+rVV10": [128, 128, 217], "PBEsol": [122, 122, 211], "LDA": [133, 133, 222]}, "its_share_of_the_ions'_permittivity": {"PBEsol": [0.6, 0.6, 0.3], "LDA": [0.18, 0.18, 0.27]}, "the_cell's_lowest_and_highest_optical_vibration_per_cm": {"PBEsol": [103, 789]}, "gap_eV": {"r²SCAN+rVV10": 2.91, "PBEsol": 2.54, "LDA": 2.52, "HSE06": 4.1, "dielectric-dependent hybrid": 4.22}, "dielectric-dependent_hybrid's_share_of_exact_exchange": 0.184, "space_group": {"r²SCAN+rVV10": "Cmc2_1, with a polar distortion", "PBEsol": "Cmc2_1, with a polar distortion", "LDA": "Cmc2_1, with a polar distortion"}, "a_b_c_A": {"r²SCAN+rVV10": [3.824, 3.824, 19.352], "PBEsol": [3.827, 3.827, 19.253], "LDA": [3.786, 3.786, 19.066]}, "angles_deg": {"r²SCAN+rVV10": [90.0, 90.0, 90.0], "PBEsol": [90.0, 90.0, 90.0], "LDA": [90.0, 90.0, 90.0]}, "volume_per_formula_unit_A3": {"r²SCAN+rVV10": 141.47, "PBEsol": 140.97, "LDA": 136.68}, "mean_polar_shift_of_Ti_along_a_b_c_A": {"r²SCAN+rVV10": [-0.035, 0.035, 0.0], "PBEsol": [-0.049, 0.049, 0.0], "LDA": [-0.038, 0.038, 0.0]}, "polarisation_of_the_ions'_shifts_by_formal_charges_uC_per_cm2": {"r²SCAN+rVV10": 10.5, "PBEsol": 13.6, "LDA": 11.9}, "mean_angle_at_the_anions_that_join_octahedra_deg": {"r²SCAN+rVV10": 156.4, "PBEsol": 155.8, "LDA": 155.1}, "as_a_film": {"normal_along_a_b_c": [0.0, 0.0, 1.0], "mean_stress_in_the_plane_GPa": {"r²SCAN+rVV10": 0.0, "PBEsol": 0.0, "LDA": 0.0}, "energy_over_the_stress-free_cell_meV_per_formula_unit": {"r²SCAN+rVV10": 1.7, "PBEsol": 3.7, "LDA": 4.3}}, "what_explains_them_in_r²SCAN+rVV10": {"by_element": {"Ca": {"mean_bond_A": 2.422, "shortest_bond_A": 2.272, "coordination": 6.6, "mean_PBEsol_born_charge_along_a_b_c_e": [2.38, 2.38, 2.62]}, "Ti": {"mean_bond_A": 1.951, "shortest_bond_A": 1.921, "coordination": 6.0, "largest_shift_A": 0.09, "mean_PBEsol_born_charge_along_a_b_c_e": [6.76, 6.76, 5.78]}, "O": {"largest_shift_A": 0.44, "mean_PBEsol_born_charge_along_a_b_c_e": [-2.95, -2.95, -2.77]}}, "framework's_bonds": {"ideal": 24, "lost": 0, "new": 0}, "valence_edge": {"over_the_mean_potential_at_the_oxygen_cores_eV": 121.75, "elements'_shares": {"O": 0.96}}, "conduction_edge": {"over_the_mean_potential_at_the_oxygen_cores_eV": 124.66, "elements'_shares": {"Ti": 0.94}}}, "changes": {"from": "Ruddlesden–Popper Ca₃Ti₂O₇, stress-free", "1000 over the mean static permittivity": {"r²SCAN+rVV10": -0.6, "PBEsol": -1.0, "LDA": -0.8, "methods_agree_on_the_sign": "yes"}, "the gap, in eV": {"r²SCAN+rVV10": -0.01, "PBEsol": -0.02, "LDA": -0.03, "HSE06": -0.01, "dielectric-dependent hybrid": -0.01, "methods_agree_on_the_sign": "too close to tell"}}, "r²SCAN+rVV10_structure": {"cell_A": [[3.824, 3.824, 0.0], [3.824, -3.824, 0.0], [-1.912, -1.912, -9.676]], "fractional_positions": {"Ca": "0.1780 0.4656 0.3753; 0.9969 0.5367 0.0000; 0.6972 0.9656 0.3753; 0.3220 0.9656 0.6247; 0.5031 0.0367 0.0000; 0.8028 0.4656 0.6247", "Ti": "0.4002 0.4964 0.8009; 0.0998 0.9964 0.1991; 0.9007 0.9964 0.8009; 0.5993 0.4964 0.1991", "O": "0.1777 0.2134 0.7764; 0.0986 0.7134 0.7764; 0.3654 0.5201 0.6045; 0.4014 0.2134 0.2236; 0.7046 0.2928 0.8314; 0.1346 0.0201 0.3955; 0.7391 0.0201 0.6045; 0.0713 0.9867 0.0000; 0.3223 0.7134 0.2236; 0.6268 0.7928 0.8314; 0.7954 0.7928 0.1686; 0.8732 0.2928 0.1686; 0.7609 0.5201 0.3955; 0.4287 0.4867 0.0000"}}, "notes_on_the_results": {"doubts": ["In r²SCAN+rVV10, PBEsol and the LDA the cell is polar, so its permittivity may be a frozen ferroelectric's, and far from that at room temperature."]}, "run_times": ["a search with the learned potential PET-MAD, 2 runs (24 atoms): 65 to 67 s each on 16 vCPUs (Intel Xeon).", "PBEsol relaxation in VASP, 4 runs (24 atoms): 186 to 354 s each on 16 vCPUs (AMD EPYC, Intel Xeon).", "PBEsol forces on displaced atoms in VASP, 8 runs (24 atoms): 542 to 1,197 s each on 16 vCPUs (AMD EPYC, Intel Xeon).", "r²SCAN+rVV10 relaxation in VASP, 2 runs (24 atoms): 873 to 1,079 s each on 16 vCPUs (AMD EPYC).", "PBEsol permittivity and Born charges by perturbation theory in VASP, 3 runs (24 atoms): 1,314 to 2,050 s each on 16 vCPUs (AMD EPYC).", "r²SCAN+rVV10 forces on displaced atoms in VASP, 7 runs (24 atoms): 452 to 1,145 s each on 16 vCPUs (AMD EPYC, Intel Xeon).", "r²SCAN+rVV10 relaxation under constant forces in VASP (24 atoms): 1,254 s on 16 vCPUs (AMD EPYC).", "r²SCAN+rVV10 levels on a fine mesh in VASP (24 atoms): 542 s on 16 vCPUs (AMD EPYC).", "PBEsol relaxation under constant forces in VASP (24 atoms): 302 s on 16 vCPUs (AMD EPYC).", "PBEsol levels on a fine mesh in VASP, 3 runs (24 atoms): 101 to 169 s each on 16 vCPUs (AMD EPYC, Intel Xeon).", "LDA relaxation in VASP, 2 runs (24 atoms): 334 to 341 s each on 16 vCPUs (AMD EPYC).", "LDA forces on displaced atoms in VASP, 4 runs (24 atoms): 212 to 1,132 s each on 16 vCPUs (AMD EPYC).", "LDA permittivity and Born charges by perturbation theory in VASP (24 atoms): 1,192 s on 16 vCPUs (Intel Xeon).", "LDA relaxation under constant forces in VASP (24 atoms): 425 s on 16 vCPUs (AMD EPYC).", "LDA levels on a fine mesh in VASP (24 atoms): 130 s on 16 vCPUs (AMD EPYC).", "HSE06 single point in VASP, 2 runs (24 atoms): 724 s each on 32 vCPUs (AMD EPYC, Intel Xeon).", "dielectric-dependent hybrid single point in VASP (24 atoms): 494 s on 32 vCPUs (Intel Xeon)."]}